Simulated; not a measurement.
{"formula": "Bi2Te3", "space_group": "R-3m", "property": "self-trapping of a carrier as a small polaron", "of": {"carrier": "hole"}, "method": {"name": "r²SCAN+rVV10 supercell at one k-point, searched from several distortions in PBEsol, with the carrier's self-interaction avoided by taking its energy from an orbital of the distorted, neutral cell and its forces from a run with a twentieth of it", "program": "VASP 6.6.1, with our DFT code for the permittivities", "known_error": "In 34 cases in oxides and halides, of which only three were free holes, it agreed with measurement on whether a carrier traps itself."}, "notes": ["A starting distortion around a single atom was calculated for Te and Bi.", "The values leave out spin–orbit coupling.", "The remaining notes are on the crystal's structure and ground state.", "The ground state's two gaps alone don't show whether spin–orbit coupling has inverted the bands.", "Without spin–orbit coupling, the gap in r²SCAN+rVV10 of a compound of Pb, Bi or Po can be far wider than the real one, as it is in PbTe and Bi₂Te₃.", "With spin–orbit coupling a gap in r²SCAN+rVV10 is usually too narrow, unless the bands are inverted, so it needn't be nearer the real one than the gap without."], "caution": "The crystal's structure or ground state is in some doubt; see the notes after the results.", "structure": {"cell": {"a": 4.393, "c": 31.468}, "sites": [["Bi", "6c", 0, 0, 0.3982], ["Te", "3a", 0, 0, 0], ["Te", "6c", 0, 0, 0.2141]], "relaxed_in": "r²SCAN+rVV10", "starting_structure": "a measured one from the Crystallography Open Database"}, "values": {"trapping_energy_eV": 0.0}, "ground_state": {"method": "r²SCAN+rVV10", "program": "our DFT code", "energy_above_hull_meV_per_atom": 0, "magnetic_order": "none"}, "notes_on_the_results": {"notes": ["The supercell has 50 atoms, and its images lie 11.6 Å apart. In that cell, at one mean-value k-point, away from Γ, VASP relaxed five starting distortions with PBEsol, in which none bound the hole, and then the likeliest of them with r²SCAN+rVV10. In r²SCAN+rVV10, at that k-point, the undistorted cell's highest filled orbital is 78% on Te and 22% on Bi, counting only what lies within spheres about the atoms.", "No self-trapped hole was found. From the likeliest starting structure it spread too far to count as localised in both functionals, even when the forces that it exerts on the atoms were artificially increased. So the trapping energy is given as 0. A large polaron, wider than the cell, isn't ruled out.", "The remaining notes are on the crystal's structure and ground state.", "Learned potentials relaxed some other structures of this formula and put them higher, and DFT didn't calculate them, so one may still be lower."]}, "run_times": {"this_property": ["Our DFT code, r²SCAN single point, 2 runs (5 atoms): 4 s (64 k-points) and 5 s (338 k-points) on 4 vCPUs (AMD EPYC).", "Our DFT code, r²SCAN single point with band energies, 2 runs (5 atoms, 144 k-points): 5 s (bands at 23 k-points) and 10 s (bands at 94 k-points) on 4 vCPUs (AMD EPYC).", "Our DFT code, r²SCAN DFPT Γ-point phonons, permittivity and Born charges with their ground state (5 atoms, 338 k-points, 3,136-point k-mesh for the density and further k-points of its own for the field's response): 84 s on 16 vCPUs (AMD EPYC)."]}}